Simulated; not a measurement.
{"formula": "OsSb2", "space_group": "Pnnm", "property": "the gap and the moments in a hybrid functional", "method": {"name": "a hybrid functional, starting from the crystal as relaxed in r²SCAN", "program": "dft", "settings": {"hybrid": "r2SCANh"}, "run_in": "r²SCANh", "as_run": ["The DFT code calculated the crystal as relaxed in r²SCAN, with no atom moved, in r²SCANh, which has 10% exact exchange at every range, with the rest of exchange and correlation from r²SCAN."], "in_general": "Bands and any moments are made self-consistent in the hybrid from the ground state's magnetic order, with atoms held and without spin–orbit coupling. The less a crystal screens, the more exact exchange it needs. In our tests against 125 nonmagnetic solids' measured gaps, HSE06 was mostly nearer where PBE0 gave under 5 eV, which averaged 0.5 too wide. PBE0 was nearer above. Beyond 6.5 eV both fell short. The DFT code gives the levels and the moments, and our own scripts find the band edges among them."}, "notes": ["The DFT code calculated the crystal as relaxed in r²SCAN, with no atom moved, in r²SCANh, which has 10% exact exchange at every range, with the rest of exchange and correlation from r²SCAN."], "structure": {"cell": {"a": 5.967, "b": 6.723, "c": 3.243}, "sites": [["Os", "2a", 0, 0, 0], ["Sb", "4g", 0.1819, 0.3589, 0]], "relaxed_in": "r²SCAN", "starting_structure": "a measured one from the Crystallography Open Database"}, "values": {"band_gap_by_r²SCANh_in_eV": 0.92}, "notes_on_the_results": {"notes": ["Band gap (r²SCANh): 0.92 eV, indirect, from the zone-boundary point k = (0.5, 0.5, 0.5) to a point near k = (0, 0, 0.25). The least direct gap is 1.46 eV, at a point near k = (0, 0.23, 0.25). r²SCAN's own gap is 0.50 eV, and its least direct gap is 0.95 eV. Here k is in the reciprocal axes of the conventional cell."]}, "run_times": {"this_calculation": ["r²SCANh single point (6 atoms, 108 k-points): 9 s on 16 vCPUs (AMD EPYC).", "r²SCANh single point with band energies (6 atoms, 108 k-points, bands at 10 k-points): 18 s on 16 vCPUs (AMD EPYC).", "Together these used 7.2 vCPU-minutes."]}}